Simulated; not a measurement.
{"formula": "Sr2MgPt4Ge3", "space_group": "P-4m2", "property": "plasma frequency and Fermi velocity", "method": {"name": "r²SCAN", "program": "The DFT code and BoltzTraP2 26.3.1", "known_error": "In our tests on 28 metals, its plasma frequencies missed the measured ones by 13% in the median and were mostly too high, most of all in the magnets Fe and FeSn, at 1.7 and 2.6 times the measured."}, "notes": ["BoltzTraP2 interpolated the bands from 660 irreducible k-points. The sums over the Fermi surface are at 300 K, without spin–orbit coupling. The plasma frequency is Drude's, unscreened. All electrons are taken to have one mean free path λ, which isn't calculated. Correlations that make electrons heavier are left out."], "values": {"plasma_frequency_eV": 4.36, "rms_fermi_velocity_1e5_m_per_s": 5.15, "resistivity_times_mean_free_path_1e-16_ohm_m2": 14.3, "lowest_plasma_frequency_eV": 3.6, "highest_plasma_frequency_eV": 4.7, "resistivity_times_mean_free_path_along_best_axis_1e-16_ohm_m2": 12.1, "resistivity_times_mean_free_path_along_worst_axis_1e-16_ohm_m2": 22.7}, "structure": {"cell": {"a": 4.369, "c": 10.451}, "sites": [["Sr", "2g", 0, 0.5, 0.2546], ["Mg", "1a", 0, 0, 0], ["Pt", "1c", 0.5, 0.5, 0.5], ["Pt", "1d", 0, 0, 0.5], ["Pt", "2g", 0, 0.5, 0.8635], ["Ge", "1b", 0.5, 0.5, 0], ["Ge", "2g", 0, 0.5, 0.6244]], "relaxed_in": "r²SCAN", "starting_structure": "a calculated one from the Alexandria database"}, "ground_state": {"method": "r²SCAN", "program": "dft", "energy_above_hull_meV_per_atom": 39, "magnetic_order": "none"}, "notes_on_the_results": {"notes": ["The plasma frequency is 4.70 eV in the ab plane and 3.60 along c, with a root mean square of 4.36. On their own k-mesh, these sums have 0.55 states per eV and atom at the Fermi level.", "The resistivity times λ is 12.1 × 10⁻¹⁶ Ω m² in the ab plane and 22.7 along c, with a harmonic mean of 14.3."]}, "run_times": {"this_property": ["r²SCAN single point with band energies (10 atoms, 256 k-points, bands at 50 k-points): 19 s on 4 vCPUs (AMD EPYC).", "r²SCAN single point with band energies, 6 runs (10 atoms, 256 k-points): from 9 s (bands at 115 k-points) to 35 s (bands at 660 k-points) on 16 vCPUs, summing to 2.6 min.", "BoltzTraP2, band interpolation and Boltzmann transport, 4 runs (10 atoms, 8 bands): from 4 s (50 irreducible k-points) to 9 s (660 irreducible k-points) on 4 vCPUs (Intel Xeon), summing to 28 s.", "Together these used 46 vCPU-minutes."]}}